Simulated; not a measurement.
{"formula": "SrAg6Si2", "space_group": "P4/mmm", "property": "Bader charges", "method": {"name": "r²SCAN, with Bader's analysis of the density", "program": "our DFT code", "known_error": "In our tests on over 100 crystals, our DFT code's and VASP's mean charges of an element differed by 0.01 e in the median, and by about 0.3 e at most, in perchlorates, where our DFT code's match a calculation with all the electrons."}, "notes": ["Sites are numbered by element in the order of the structure's list, and are given only where an element's atoms differ by 0.05 e or more.", "A Bader charge is not an oxidation state: in a salt it's usually smaller, and in an alloy it also counts how the atoms share the space.", "Our own script averages the atoms' charges, and gives any maximum of the density on a bond between two like atoms of a non-metal or metalloid to those atoms.", "Electrons between the atoms, as in an electride, count as an atom's unless the density has a maximum there."], "structure": {"cell": {"a": 4.434, "c": 8.688}, "sites": [["Sr", "1a", 0, 0, 0], ["Ag", "1b", 0, 0, 0.5], ["Ag", "1d", 0.5, 0.5, 0.5], ["Ag", "4i", 0, 0.5, 0.29], ["Si", "2h", 0.5, 0.5, 0.1367]], "relaxed_in": "r²SCAN", "starting_structure": "a calculated one from the Alexandria database"}, "values": {"mean_charges_e": {"Sr": 1.41, "Ag": -0.14, "Si": -0.27}, "charges_of_unlike_sites_e": {"Ag1": -0.05, "Ag2": -0.01, "Ag3": -0.2}, "mean_basin_volumes_Å3": {"Sr": 18.1, "Ag": 18.9, "Si": 19.6}}, "ground_state": {"method": "r²SCAN", "program": "our DFT code", "energy_above_hull_meV_per_atom": 26, "magnetic_order": "none"}, "run_times": {"this_property": ["Our DFT code, r²SCAN single point with Bader charges (9 atoms, 512 k-points): 22 s on 4 vCPUs (AMD EPYC)."]}}